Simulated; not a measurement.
{"material": "amorphous SiO₂/largely crystalline HfO₂ with an oxide layer of 75% Zr and 25% Pr", "family": "dipole layers between amorphous silica and largely crystalline hafnia", "design": {"dopant": "Pr", "codopant": "Zr", "share": 75}, "added_cations_1e14_per_cm2": {"Pr": 1.81, "Zr": 5.44}, "method": "Learned potentials made this structure. NEP89 quenched the two films, and PET-MAD relaxed them, and then, with every mass set to 25 u, melted the middle of the stack at 5000 K, held it at 3200 K for 4.5 ps, cooled it to 1400 K in 9 ps and then to 100 K, and relaxed it. r²SCAN in our DFT code at 500 eV (PAW, Γ point, dipole correction) then relaxed it for up to 12 steps, towards 0.12 eV/Å. Atoms tagged 0 stayed where the potentials put them, and those tagged 2 moved as one body. The undoped stacks' and crystalline oxides' values were calculated beforehand in our DFT code, with the same PAW files. A threshold shift is the vacuum step of a blank, which is the same stack with a layer of HfO₂, less this stack's. The learned potential is poor for open 4f shells, so it melted La in place of Pr, and only the DFT relaxation tells the two apart. There Pr is trivalent, with its 4f electrons held in the core, so their levels are left out of the gap.", "check_against_measurements": "This method missed its check: for six elements, differences between mean shifts were 0.32 V off, where 0.25 was allowed and predicting no change gives 0.44. That supports a large change's direction, and not its size. The other quantities are unchecked. No measured shift was compared for Pr. No measured shift was compared for Zr.", "limits": "There is no silicon channel, gate metal or fixed charge, and the layer was put at the interface by hand. The potentials have no explicit long-range electrostatics. PET-MAD's energies favour large dipoles more than r²SCAN's do, so it probably exaggerates differences between layers. The slab's free faces can set its gap. The melt's height is fixed by an assumed volume for each oxide, which the added thickness mostly repeats.", "note": "This is one small glass. Its step scatters from glass to glass by 0.6 to 1.2 V, depending on the layer, so only the mean of many is a prediction. A state's shares are as our DFT code divides it among the atoms, and another division would give other shares.", "caution": "Some of these results are doubtful; see the notes after them.", "zero_of_the_shifts": "The blank only adds HfO₂ to HfO₂, which should shift nothing, yet its vacuum step lies 0.26 ± 0.05 V from that of the stack with no layer, for an unknown cause. So the zero of these shifts is unsure by about that much, and those from the blank were mostly more negative than the measured ones.", "threshold_shift_of_all_cells_V": {"mean": -0.261, "standard_error": 0.068, "cells": 128, "mean_from_the_stack_with_no_layer": 0.004}, "r2SCAN": {"vacuum_step_hafnia_less_silica_eV": -2.064, "slab_gap_eV": 3.89, "highest_filled_state_shares": {"Si": 0.02, "O": 0.95, "Hf": 0.0, "Zr": 0.01, "Pr": 0.02}, "lowest_empty_state_shares": {"Si": 0.0, "O": 0.41, "Hf": 0.58, "Zr": 0.01, "Pr": 0.0}, "threshold_shift_V": 1.212, "largest_force_left_eV_per_angstrom": 0.066, "dopants": {"Pr": {"effective_coordination_number": 4.78, "oxygen_bond_angstrom": 2.405, "share_of_its_oxygens_on_Si": 0.64, "share_of_its_oxygens_on_Hf": 0.27}, "Zr": {"effective_coordination_number": 4.63, "oxygen_bond_angstrom": 2.048, "share_of_its_oxygens_on_Si": 0.4, "share_of_its_oxygens_on_Hf": 0.48}}, "Si_O_Si_bridges": 41, "oxygens_on_one_Si": 14, "O_O_bonds": 0}, "structure_from_the_learned_potentials": {"cell_angstrom": [10.5, 10.5, 29.0], "elements": "Si O Si O O O O O O Si O O O O Si Si O Si O Si O O O O Si O Si Si O O Si O O Si Si Si O O O Si O Si O O O Si Si Si Si O O O O O O O O O O O Si Si O O Si O O Si O O O O O O O Hf Hf O O Hf O O O Hf O O Hf O Hf O O Hf O Hf O O Hf Hf O O Hf O O Hf O O O O Hf Hf Hf O O O O O Hf O Hf O O O O O O O O Hf Hf O O O Hf Hf Hf O O O O O O Hf Hf O Zr O O Zr O Pr Zr Zr O O Zr O O O O O Pr O O O Zr O O", "tags": "00010100001101010001111001111001111101100101001000011001000111011110001111212111112121212121211111221211212122221112212222211211122122121222122211111111111111111111111", "positions_angstrom": [[9.522, 5.212, 6.413], [1.116, 10.161, 7.623], [8.882, 2.516, 6.406], [0.733, 7.118, 10.101], [2.77, 6.05, 5.58], [8.595, 1.059, 10.598], [8.828, 3.955, 5.629], [6.67, 3.954, 8.979], [2.35, 8.626, 5.698], [1.227, 9.735, 6.033], [8.621, 6.928, 10.151], [8.408, 6.328, 16.626], [7.623, 1.512, 6.139], [4.175, 8.356, 9.993], [9.323, 7.994, 6.352], [2.861, 3.301, 12.968], [2.025, 3.406, 5.318], [4.542, 7.228, 8.863], [2.175, 1.933, 7.368], [3.601, 9.844, 10.304], [4.237, 3.958, 12.451], [0.92, 1.261, 9.916], [1.46, 0.578, 15.789], [5.944, 7.46, 8.044], [6.15, 8.318, 6.665], [2.343, 9.926, 11.371], [8.518, 5.639, 11.16], [9.898, 7.719, 9.485], [3.118, 0.257, 9.076], [8.635, 5.38, 7.78], [1.447, 2.0, 5.911], [7.095, 9.482, 10.378], [8.31, 2.683, 12.709], [6.16, 9.8, 11.638], [8.521, 2.72, 14.363], [1.433, 0.869, 11.455], [1.71, 0.561, 5.19], [4.232, 3.135, 9.467], [5.906, 8.475, 12.484], [3.375, 7.465, 6.148], [9.518, 6.581, 5.57], [7.595, 1.676, 11.702], [7.717, 8.217, 6.245], [4.444, 5.757, 9.468], [3.365, 7.484, 7.774], [2.111, 4.739, 6.294], [3.403, 4.514, 9.185], [8.258, 4.146, 8.755], [6.875, 0.624, 7.305], [3.033, 4.495, 7.589], [9.944, 7.774, 7.858], [4.816, 0.019, 11.142], [0.428, 0.33, 12.572], [5.924, 9.937, 6.757], [8.842, 2.826, 8.004], [9.694, 9.287, 9.915], [4.935, 7.755, 5.693], [0.576, 4.932, 6.792], [10.242, 9.147, 5.664], [2.163, 4.693, 10.176], [8.402, 10.202, 9.725], [5.77, 2.695, 9.415], [5.98, 1.523, 8.297], [8.912, 4.346, 10.209], [5.728, 7.77, 13.905], [9.767, 5.699, 12.218], [7.117, 5.483, 11.889], [1.67, 0.915, 8.521], [10.326, 1.927, 6.034], [8.086, 10.448, 8.15], [2.356, 2.07, 11.994], [10.289, 8.921, 14.85], [7.946, 10.356, 16.285], [6.597, 6.457, 18.379], [1.351, 4.732, 23.805], [6.742, 7.405, 16.494], [8.356, 6.178, 22.275], [4.821, 3.702, 19.912], [4.861, 9.08, 19.897], [9.969, 7.753, 19.438], [4.434, 6.828, 14.035], [9.791, 1.152, 17.945], [6.599, 2.342, 21.799], [10.221, 2.228, 19.63], [1.344, 2.289, 23.742], [3.047, 6.166, 18.355], [3.1, 3.585, 23.381], [8.644, 3.578, 19.505], [6.601, 3.592, 23.386], [8.274, 8.961, 19.952], [4.854, 9.983, 23.802], [3.068, 2.484, 19.642], [10.098, 7.584, 21.784], [3.282, 7.791, 19.54], [8.344, 1.143, 20.141], [1.259, 3.612, 19.337], [8.218, 10.353, 18.459], [4.742, 10.474, 18.292], [6.604, 10.312, 21.988], [8.357, 9.99, 23.799], [6.612, 2.562, 19.636], [3.104, 5.056, 21.99], [1.356, 7.83, 19.891], [6.536, 7.908, 19.786], [10.101, 10.311, 21.978], [6.608, 3.974, 18.091], [3.099, 2.335, 21.794], [1.386, 1.201, 20.211], [4.854, 0.926, 22.279], [10.104, 8.838, 23.368], [1.352, 0.923, 22.267], [10.093, 2.338, 21.788], [10.311, 5.918, 18.412], [6.54, 1.087, 18.273], [8.364, 6.418, 20.089], [8.352, 2.296, 23.751], [4.854, 6.174, 22.278], [1.158, 3.419, 16.452], [3.106, 8.837, 23.372], [6.614, 7.59, 21.793], [3.108, 7.583, 21.789], [3.106, 10.308, 21.981], [4.848, 4.735, 23.81], [4.807, 1.197, 20.086], [2.838, 8.944, 14.742], [1.354, 7.542, 23.737], [3.434, 3.707, 17.728], [10.096, 0.067, 16.07], [8.293, 5.238, 18.41], [8.364, 7.546, 23.75], [6.603, 5.062, 21.996], [3.602, 8.708, 17.674], [8.352, 0.93, 22.273], [1.353, 6.169, 22.271], [4.877, 5.096, 18.426], [4.847, 2.292, 23.755], [5.044, 6.314, 16.513], [4.859, 7.542, 23.748], [8.353, 4.74, 23.806], [10.103, 5.056, 21.985], [4.85, 6.46, 20.122], [6.609, 8.84, 23.378], [10.1, 3.586, 23.377], [1.355, 9.983, 23.792], [3.315, 7.454, 15.907], [1.222, 7.323, 12.988], [3.242, 2.682, 14.449], [1.525, 4.912, 17.65], [6.556, 8.968, 17.924], [9.993, 6.214, 14.667], [1.223, 5.816, 11.59], [1.295, 9.202, 13.557], [3.087, 1.131, 18.154], [9.767, 9.022, 17.863], [6.403, 0.497, 15.258], [6.339, 2.307, 10.904], [9.446, 1.531, 14.88], [6.927, 2.403, 14.803], [1.694, 4.436, 13.038], [5.778, 8.902, 15.114], [5.966, 4.632, 13.579], [8.853, 4.232, 14.741], [1.663, 6.318, 16.016], [7.018, 6.891, 14.423], [2.654, 2.075, 16.232], [6.912, 0.418, 12.633], [4.797, 0.76, 16.277]]}, "structure_after_r2SCAN": {"cell_angstrom": [10.5, 10.5, 29.0], "elements": "Si O Si O O O O O O Si O O O O Si Si O Si O Si O O O O Si O Si Si O O Si O O Si Si Si O O O Si O Si O O O Si Si Si Si O O O O O O O O O O O Si Si O O Si O O Si O O O O O O O Hf Hf O O Hf O O O Hf O O Hf O Hf O O Hf O Hf O O Hf Hf O O Hf O O Hf O O O O Hf Hf Hf O O O O O Hf O Hf O O O O O O O O Hf Hf O O O Hf Hf Hf O O O O O O Hf Hf O Zr O O Zr O Pr Zr Zr O O Zr O O O O O Pr O O O Zr O O", "tags": "00010100001101010001111001111001111101100101001000011001000111011110001111212111112121212121211111221211212122221112212222211211122122121222122211111111111111111111111", "positions_angstrom": [[9.522, 5.212, 6.413], [1.116, 10.161, 7.623], [8.882, 2.516, 6.406], [0.706, 7.116, 10.079], [2.77, 6.05, 5.58], [8.601, 1.094, 10.59], [8.828, 3.955, 5.629], [6.67, 3.954, 8.979], [2.35, 8.626, 5.698], [1.227, 9.735, 6.033], [8.586, 6.957, 10.133], [8.456, 6.467, 16.468], [7.623, 1.512, 6.139], [4.167, 8.367, 9.985], [9.323, 7.994, 6.352], [2.832, 3.34, 12.844], [2.025, 3.406, 5.318], [4.542, 7.228, 8.863], [2.175, 1.933, 7.368], [3.572, 9.841, 10.304], [4.13, 4.072, 12.254], [0.884, 1.275, 9.884], [1.446, 0.527, 15.407], [5.944, 7.46, 8.044], [6.15, 8.318, 6.665], [2.29, 9.918, 11.343], [8.479, 5.658, 11.126], [9.871, 7.734, 9.476], [3.113, 0.268, 9.084], [8.635, 5.38, 7.78], [1.447, 2.0, 5.911], [7.064, 9.556, 10.314], [8.259, 2.755, 12.654], [6.142, 9.819, 11.58], [8.461, 2.788, 14.31], [1.384, 0.882, 11.416], [1.71, 0.561, 5.19], [4.22, 3.131, 9.444], [5.95, 8.434, 12.331], [3.375, 7.465, 6.148], [9.518, 6.581, 5.57], [7.578, 1.704, 11.67], [7.717, 8.217, 6.245], [4.426, 5.762, 9.475], [3.365, 7.484, 7.774], [2.111, 4.739, 6.294], [3.4, 4.511, 9.175], [8.258, 4.146, 8.755], [6.875, 0.624, 7.305], [3.033, 4.495, 7.589], [9.944, 7.774, 7.858], [4.761, 0.021, 11.181], [0.36, 0.336, 12.506], [5.924, 9.937, 6.757], [8.842, 2.826, 8.004], [9.685, 9.299, 9.931], [4.935, 7.755, 5.693], [0.576, 4.932, 6.792], [10.242, 9.147, 5.664], [2.126, 4.666, 10.127], [8.413, 10.236, 9.715], [5.756, 2.701, 9.396], [5.98, 1.523, 8.297], [8.931, 4.367, 10.198], [5.707, 7.717, 13.727], [9.717, 5.746, 12.196], [7.063, 5.465, 11.803], [1.67, 0.915, 8.521], [10.326, 1.927, 6.034], [8.086, 10.448, 8.15], [2.35, 2.045, 11.948], [10.253, 8.876, 14.676], [7.936, 10.289, 16.037], [6.577, 6.422, 18.129], [1.334, 4.679, 23.539], [6.716, 7.392, 16.286], [8.339, 6.124, 22.009], [4.812, 3.654, 19.673], [4.833, 9.042, 19.662], [9.966, 7.74, 19.157], [4.405, 6.783, 13.826], [9.781, 1.122, 17.7], [6.582, 2.288, 21.533], [10.21, 2.198, 19.375], [1.327, 2.236, 23.476], [2.992, 6.107, 18.189], [3.082, 3.532, 23.116], [8.635, 3.542, 19.228], [6.584, 3.538, 23.12], [8.259, 8.917, 19.683], [4.837, 9.93, 23.536], [3.056, 2.433, 19.384], [10.08, 7.531, 21.518], [3.248, 7.772, 19.293], [8.322, 1.106, 19.879], [1.248, 3.577, 19.134], [8.199, 10.321, 18.207], [4.726, 10.424, 18.036], [6.587, 10.258, 21.722], [8.34, 9.936, 23.534], [6.606, 2.531, 19.363], [3.087, 5.002, 21.724], [1.331, 8.004, 19.594], [6.509, 7.87, 19.535], [10.083, 10.258, 21.712], [6.591, 3.96, 17.852], [3.082, 2.281, 21.528], [1.367, 1.156, 19.95], [4.837, 0.873, 22.014], [10.087, 8.785, 23.102], [1.334, 0.87, 22.001], [10.075, 2.285, 21.522], [10.325, 5.88, 18.215], [6.525, 1.076, 17.986], [8.335, 6.375, 19.838], [8.335, 2.243, 23.485], [4.837, 6.121, 22.012], [1.135, 3.303, 16.278], [3.088, 8.784, 23.106], [6.597, 7.536, 21.527], [3.09, 7.53, 21.523], [3.089, 10.254, 21.715], [4.831, 4.682, 23.544], [4.794, 1.148, 19.816], [2.88, 8.91, 14.568], [1.336, 7.488, 23.471], [3.414, 3.661, 17.503], [10.08, 0.058, 15.852], [8.291, 5.223, 18.159], [8.346, 7.492, 23.484], [6.586, 5.009, 21.73], [3.599, 8.644, 17.429], [8.334, 0.877, 22.007], [1.336, 6.116, 22.005], [4.851, 5.059, 18.195], [4.83, 2.239, 23.489], [5.005, 6.242, 16.298], [4.842, 7.489, 23.482], [8.336, 4.687, 23.54], [10.085, 5.003, 21.72], [4.846, 6.424, 19.873], [6.592, 8.786, 23.112], [10.082, 3.532, 23.112], [1.338, 9.93, 23.526], [3.294, 7.38, 15.676], [1.263, 7.304, 12.906], [3.346, 2.761, 14.309], [1.515, 4.837, 17.425], [6.513, 8.96, 17.697], [10.002, 6.274, 14.537], [1.192, 5.79, 11.527], [1.304, 9.208, 13.434], [3.056, 1.071, 17.9], [9.782, 9.032, 17.615], [6.394, 0.484, 15.037], [6.298, 2.288, 10.89], [9.386, 1.58, 14.774], [6.857, 2.438, 14.706], [1.585, 4.381, 12.979], [5.758, 8.85, 14.929], [5.891, 4.596, 13.471], [8.778, 4.275, 14.755], [1.622, 6.254, 15.821], [6.963, 6.804, 14.265], [2.644, 1.998, 15.991], [6.901, 0.424, 12.608], [4.758, 0.689, 16.025]]}, "notes_on_the_results": {"known_limit": "Where our DFT code holds a lanthanide's 4f shell in the core, it uses pslibrary's PAW files with an added f projector. That projector was set by agreement with VASP, so a repeat in VASP isn't wholly independent. "}, "run_times": ["melt and quench of 2 cells with the learned potential PET-MAD, 64 runs (167 atoms): 2,138 to 7,939 s each on 4 vCPUs (AMD EPYC, Intel Xeon).", "r²SCAN relaxation in our DFT code, 128 runs (167 atoms): 136 to 1,283 s each on 16 vCPUs (AMD EPYC, Intel Xeon).", "HSE06 single point in our DFT code, 4 runs (167 atoms): 531 to 1,352 s each on 16 vCPUs (AMD EPYC, Intel Xeon)."]}